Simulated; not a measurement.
{"formula": "AlCr2Te4", "space_group": "Fd-3m", "property": "Bader charges", "method": {"name": "r²SCAN+rVV10, with Bader's analysis of the density", "program": "our DFT code", "known_error": "In our tests on over 100 crystals, our DFT code's and VASP's mean charges of an element differed by 0.01 e in the median, and by about 0.3 e at most, in perchlorates, where our DFT code's match a calculation with all the electrons."}, "notes": ["A Bader charge is not an oxidation state: in a salt it's usually smaller, and in an alloy it also counts how the atoms share the space.", "Our own script averages the atoms' charges, and gives any maximum of the density on a bond between two like atoms of a non-metal or metalloid to those atoms.", "Electrons between the atoms, as in an electride, count as an atom's unless the density has a maximum there.", "The values leave out spin–orbit coupling.", "The remaining notes are on the crystal's structure and ground state.", "r²SCAN+rVV10 can give a metal moments that are too large, or that the real one lacks, and can choose the wrong order."], "values": {"mean_charges_e": {"Al": 1.89, "Cr": 1.0, "Te": -0.97}, "mean_basin_volumes_Å3": {"Al": 9.8, "Cr": 12.7, "Te": 38.4}}, "structure": {"origin_choice": 2, "cell": {"a": 11.471}, "sites": [["Al", "8a", 0.125, 0.125, 0.125], ["Cr", "16d", 0.5, 0.5, 0.5], ["Te", "32e", 0.2584, 0.2584, 0.2584]], "relaxed_in": "r²SCAN+rVV10", "starting_structure": "a calculated one from the Alexandria database"}, "ground_state": {"method": "r²SCAN+rVV10", "program": "our DFT code", "energy_above_hull_meV_per_atom": 31, "magnetic_order": "ferromagnetic"}, "run_times": {"this_property": ["Our DFT code, r²SCAN+rVV10 single point with Bader charges (14 atoms, 6×6×6 k-mesh, spin-polarised): 24 s on 16 vCPUs (AMD EPYC)."]}}